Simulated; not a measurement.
{"formula": "LaZn9Al2", "space_group": "I4_1/amd", "property": "Bader charges", "method": {"name": "r²SCAN, with Bader's analysis of the density", "program": "our DFT code", "known_error": "In our tests on over 100 crystals, our DFT code's and VASP's mean charges of an element differed by 0.01 e in the median, and by about 0.3 e at most, in perchlorates, where our DFT code's match a calculation with all the electrons."}, "notes": ["Sites are numbered by element in the order of the structure's list, and are given only where an element's atoms differ by 0.05 e or more.", "A Bader charge is not an oxidation state: in a salt it's usually smaller, and in an alloy it also counts how the atoms share the space.", "Our own script averages the atoms' charges, and gives any maximum of the density on a bond between two like atoms of a non-metal or metalloid to those atoms.", "Electrons between the atoms, as in an electride, count as an atom's unless the density has a maximum there."], "structure": {"origin_choice": 2, "cell": {"a": 10.539, "c": 7.005}, "sites": [["La", "4a", 0, 0.75, 0.125], ["Zn", "4b", 0, 0.25, 0.375], ["Zn", "32i", 0.1225, 0.0432, 0.176], ["Al", "8d", 0, 0, 0.5]], "relaxed_in": "r²SCAN", "starting_structure": "a calculated one from the Alexandria database"}, "values": {"mean_charges_e": {"La": 1.45, "Zn": -0.35, "Al": 0.87}, "charges_of_unlike_sites_e": {"Zn1": -0.2, "Zn2": -0.37}, "mean_basin_volumes_Å3": {"La": 22.5, "Zn": 16.5, "Al": 11.8}}, "ground_state": {"method": "r²SCAN", "program": "our DFT code", "energy_above_hull_meV_per_atom": 30, "magnetic_order": "none"}, "run_times": {"this_property": ["Our DFT code, r²SCAN single point with Bader charges (24 atoms, 256 k-points): 41 s on 16 vCPUs (Intel Xeon)."]}}